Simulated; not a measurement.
{"formula": "SrZn2Si2", "space_group": "I4/mmm", "property": "electric field gradients and quadrupole couplings", "method": {"name": "r²SCAN", "program": "dft", "known_error": "In our tests on 74 crystals, 83 quadrupole couplings of various elements lay typically 10% from the measured ones, and within 25% four times in five, though small ones can be far off."}, "notes": ["The gradients are for atoms at rest. Vzz is the tensor's principal value of largest size. A coupling is the size of eQVzz/h, for the isotope's tabulated quadrupole moment Q (Stone, IAEA, INDC(NDS)-0833, 2021)."], "caution": "Some of these results are doubtful; see the notes after them.", "values": {"sites": {"Sr": {"Vzz_1e21_V_per_m2": 2.51, "asymmetry": 0.0, "isotope": "87Sr", "quadrupole_coupling_size_MHz": 18.5, "highest_NQR_line_MHz": 3.09}, "Zn": {"Vzz_1e21_V_per_m2": -2.64, "asymmetry": 0.0, "Vzz_axis": "along c", "isotope": "67Zn", "quadrupole_coupling_size_MHz": 7.77, "highest_NQR_line_MHz": 2.33}, "Si": {"Vzz_1e21_V_per_m2": 1.93, "asymmetry": 0.0}}}, "structure": {"cell": {"a": 4.327, "c": 10.152}, "sites": [["Sr", "2a", 0, 0, 0], ["Zn", "4d", 0, 0.5, 0.25], ["Si", "4e", 0, 0, 0.3821]], "relaxed_in": "r²SCAN", "starting_structure": "a calculated one from the Alexandria database"}, "ground_state": {"method": "r²SCAN", "program": "dft", "energy_above_hull_meV_per_atom": 0, "magnetic_order": "none"}, "notes_on_the_results": {"notes": ["At Sr and Si, a coarser mesh of k-points may change the gradient by up to a quarter, or by 0.04 × 10²¹ V/m² where it is small.", "The remaining notes are on the crystal's structure and ground state.", "Learned potentials relaxed some other structures of this formula and put them higher, and DFT didn't calculate them, so one may still be lower."]}, "run_times": {"this_property": ["r²SCAN single point with electric field gradients, 2 runs (5 atoms): 10 s (2,025 k-points) and 20 s (4,096 k-points) on 4 vCPUs (AMD EPYC)."]}}